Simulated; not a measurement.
{"formula": "RbScO2", "space_group": "R-3m", "property": "infrared spectrum", "method": {"name": "r²SCAN, from the harmonic vibrations at Γ and the Born charges", "program": "dft", "known_error": "In our tests of r²SCAN on 200 measured infrared and Raman lines of 41 crystals, half of the frequencies were within 1.6% and nine in ten within 7%, soft ones worst, but no intensity was compared with a measurement."}, "notes": ["By symmetry, the optical modes are A1g + Eg, seen in Raman spectra alone; and 2A2u + 2Eu, seen in infrared spectra alone.", "Only a few kinds of bond are examined in naming a mode's motion, so it may also stretch others.", "The lines are at their harmonic, transverse frequencies. Stability away from Γ wasn't calculated. Intensities are areas, averaged over directions and for a mole of the formula as it's written. A relative one has the largest as 100, and is null where symmetry forbids the line. Brackets give the direction of the field that is absorbed. Only the main shares of the kinetic energy are given.", "The remaining notes are on the crystal's structure and ground state.", "The gap in r²SCAN is typically 20 to 30% too narrow, by our tests."], "values": {"infrared_active_lines": 4, "strongest_line_cm-1": 253, "its_intensity_km_per_mol": 2500, "total_intensity_km_per_mol": 3189, "highest_polar_longitudinal_frequency_cm-1": 601, "lines": [{"frequency_cm-1": 93, "symmetry": "Eu (⊥ c)", "relative_intensity": 0, "raman_active": false, "kinetic_energy": "Rb 47%, Sc 39%"}, {"frequency_cm-1": 183, "symmetry": "A2u (∥ c)", "relative_intensity": 7, "raman_active": false, "kinetic_energy": "Rb 46%, O 35%, Sc 19%"}, {"frequency_cm-1": 253, "symmetry": "Eu (⊥ c)", "relative_intensity": 100, "raman_active": false, "kinetic_energy": "O 66%, Sc 34%", "motion": "stretches Sc–O"}, {"frequency_cm-1": 365, "symmetry": "Eg", "relative_intensity": null, "raman_active": true, "kinetic_energy": "O 100%", "motion": "stretches Sc–O"}, {"frequency_cm-1": 462, "symmetry": "A2u (∥ c)", "relative_intensity": 20, "raman_active": false, "kinetic_energy": "Sc 54%, O 45%", "motion": "stretches Sc–O"}, {"frequency_cm-1": 526, "symmetry": "A1g", "relative_intensity": null, "raman_active": true, "kinetic_energy": "O 100%"}]}, "structure": {"cell": {"a": 3.25, "c": 19.21}, "sites": [["Rb", "3a", 0, 0, 0], ["Sc", "3b", 0, 0, 0.5], ["O", "6c", 0, 0, 0.2226]], "relaxed_in": "r²SCAN", "starting_structure": "a calculated one from the Materials Project"}, "ground_state": {"method": "r²SCAN", "program": "dft", "energy_above_hull_meV_per_atom": 0, "magnetic_order": "none"}, "notes_on_the_results": {"notes": ["The Born charges, as means over directions and each element's atoms, are 1.33 for Rb, 3.59 for Sc and −2.46 for O. A line's dipole needn't follow from the mean Born charges, since their principal values run from 1.07 to 1.84 for Rb and from 2.32 to 4.22 for Sc."]}, "run_times": {"this_property": ["r²SCAN DFPT Γ-point phonons, permittivity and Born charges with their ground state (4 atoms, 196 k-points, further k-points of its own for the field's response): 19 s on 4 vCPUs (AMD EPYC)."]}}